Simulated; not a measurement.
{"formula": "BaZnSi", "space_group": "P6_3/mmc", "property": "band gap", "method": {"name": "HSE06, without phonons or spin–orbit coupling", "program": "dft", "known_error": "In our tests HSE06 closed several narrow gaps, of up to 0.3 eV, and an optical one of 0.75 eV. A zero can also be false where the real crystal has a lower symmetry."}, "notes": ["The remaining notes are on the crystal's structure and ground state.", "A crystal with this formula and space group has been made, but this one began from another, predicted structure, and needn't have the same arrangement of atoms."], "structure": {"cell": {"a": 4.344, "c": 19.691}, "sites": [["Ba", "2a", 0, 0, 0], ["Ba", "2b", 0, 0, 0.25], ["Zn", "4f", "1/3", "2/3", 0.1247], ["Si", "4f", "1/3", "2/3", 0.6249]], "relaxed_in": "r²SCAN", "starting_structure": "a calculated one from the Alexandria database"}, "values": {"band_gap_eV": 0.0}, "ground_state": {"method": "r²SCAN", "program": "dft", "energy_above_hull_meV_per_atom": 0, "band_gap_eV": 0.0, "magnetic_order": "none"}, "notes_on_the_results": {"notes": ["The valence and conduction bands overlap, by at least 0.45 eV."]}, "run_times": {"this_property": ["HSE06 single point with band energies (12 atoms, 72 k-points, bands at 1 k-point): 21 s on 16 vCPUs (AMD EPYC)."]}}